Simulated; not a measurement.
{"material": "IrGa on BAs(001)", "family": "metallic compounds on III–V and II–VI semiconductors", "design": {"semiconductor": "BAs", "face": "(001)", "contact": "IrGa"}, "name": "IrGa on BAs(001)", "semiconductor": "BAs", "semiconductor_face": "(001)", "contact": "IrGa", "contact_structure": "relaxed from COD 1523837", "contact_space_group": "Pm-3m", "spin": "none, so any magnetic order is left out", "terminating_element": null, "segregated_element": null, "method": "Periodic cells of alternating semiconductor and contact, each with two interfaces and its own orientation of the contact, which takes the strain. The learned potential PET-MAD chose each cell's endings and arrangement. Our DFT code then relaxed all but the semiconductor's middle in r²SCAN (PAW, 480 eV). A barrier joins r²SCAN's Fermi level to the bulk's HSE06 band edges through the electrostatic potential in that middle, with spin–orbit coupling in the valence edge. It and the interface energy are means of the cell's two interfaces. The interface energy is against the bulk semiconductor and the strained contact, whose strain energy is the learned potential's, at the chemical potentials given, which are in the middle of any range that is left free, and against the pure element for any added atoms. That with no reservoir has each cell at the potentials that favour it least, of those that the two crystals allow. A relaxation has settled once its forces are under 0.12 eV/Å and the next step promises under 0.03 eV, or once they are under 0.35 eV/Å and two steps have gained under 0.03 eV.", "check_against_measurements": {"summary": "This method failed its comparison with measurements on such contacts. Against 47 published barriers of cleanly laid contacts on III–V crystals, nearly all pure metals and two on an antimony-covered face, it was 0.30 eV off (root mean square), and 0.19 eV too low on average. The difference between two contacts on one crystal was 0.22 eV off, which is worse than the 0.17 eV of predicting none, though the difference between two semiconductors under one metal did beat that. These compounds, the ordered alloys and interface energies are unchecked. So these values are this method's, and aren't known to be a real contact's.", "properties": {}}, "notes": ["with one cell, the barrier is that of the arrangement found, and another search could give a different one", "arsenic's chemical potential is against its layers as r²SCAN relaxed them, which lie much further apart than in grey arsenic", "every interface is clean and at 0 K; the search lets the outer 3 to 4 Å of each crystal mix, which for a reactive metal can take up most or all of the contact, as that may be only 11 Å thick", "the search is short and can miss the lowest arrangement, and the barriers have no image lowering or band bending", "the k-mesh is shifted to leave out the zone's centre, so states at a band's very edge aren't sampled; a negative barrier means that the Fermi level lies in the band, and its size is rough", "VASP supplied the band edges' small steps from the k-mesh to the true extrema, and the spin–orbit shift"], "caution": "Some of these results are doubtful; see the notes after them.", "electron_barrier_eV": 1.41, "hole_barrier_eV": 0.35, "hse06_band_gap_eV": 1.76, "interface_energy_J_per_m2": 0.96, "interface_energy_with_no_reservoir_J_per_m2": 1.26, "values_are": "means over the cells", "cells_without_a_result": 0, "barrier_standard_error_eV": 0.14, "barrier_standard_error_is": "from the 0.14 eV by which such a contact's cells usually scatter", "chemical_potentials_against_the_elements_eV": {"B": -0.1, "As": -0.1, "Ir": -0.43, "Ga": -0.43}, "cells": [{"contact_face": "(100)", "contact_strains_percent": [0.0, 0.0], "area_angstrom2": 45.8, "formula": "As44B40Ga25Ir22", "electron_barrier_eV": 1.41, "hole_barrier_eV": 0.35, "interface_energy_J_per_m2": 0.96, "k_mesh": [4, 4, 1], "largest_force_eV_per_angstrom": 0.037, "relaxation_settled": true, "thickest_mixed_layer_angstrom": 0.0, "contact_atoms": 47, "contact_atoms_over_3.6_angstrom_from_the_semiconductors": 35, "structure_from_the_learned_potential": {"lattice_angstrom": [[6.769, 0.0, 0.0], [0.0, 6.769, 0.0], [2.579, -2.664, 41.74]], "species": ["Ga", "Ga", "Ga", "Ga", "Ga", "Ir", "Ir", "Ir", "Ir", "Ir", "Ga", "Ga", "Ga", "Ga", "Ga", "Ir", "As", "As", "As", "As", "B", "B", "B", "B", "As", "As", "As", "As", "B", "B", "B", "B", "As", "As", "As", "As", "B", "B", "B", "B", "As", "As", "As", "As", "B", "B", "B", "B", "As", "As", "As", "As", "B", "B", "B", "B", "As", "As", "As", "As", "B", "B", "B", "B", "As", "As", "As", "As", "B", "B", "B", "B", "As", "As", "As", "As", "B", "B", "B", "B", "As", "As", "As", "As", "B", "B", "B", "B", "As", "As", "As", "As", "B", "B", "B", "B", "As", "As", "As", "As", "Ir", "Ga", "Ga", "Ga", "Ga", "Ga", "Ir", "Ir", "Ir", "Ir", "Ir", "Ga", "Ga", "Ga", "Ga", "Ga", "Ir", "Ir", "Ir", "Ir", "Ir", "Ga", "Ga", "Ga", "Ga", "Ga", "Ir", "Ir", "Ir", "Ir", "Ir"], "cartesian_positions_angstrom": [[1.789, 4.744, -17.202], [5.858, 3.448, -17.208], [0.451, 0.678, -17.209], [4.495, 6.11, -17.202], [3.142, 2.042, -17.209], [5.188, 1.401, -15.842], [1.148, 2.686, -15.675], [3.798, 4.162, -15.59], [2.411, 6.761, -15.592], [6.586, 5.423, -15.532], [5.858, 3.47, -14.205], [3.109, 2.042, -14.162], [4.513, 6.176, -14.191], [1.787, 4.613, -14.052], [0.536, 0.652, -13.939], [5.166, 1.488, -13.002], [1.711, 3.921, -11.428], [5.11, 3.455, -11.402], [1.658, 6.442, -11.353], [5.063, 6.642, -11.254], [3.389, 3.486, -10.229], [0.021, 3.464, -10.212], [3.343, 6.708, -10.137], [0.017, 6.681, -10.117], [3.355, 1.724, -9.068], [0.036, 1.707, -9.057], [3.395, 5.073, -8.9], [6.76, 5.056, -8.886], [5.078, 1.718, -7.853], [1.695, 1.702, -7.806], [1.694, 5.063, -7.729], [5.075, 5.073, -7.72], [5.078, 0.031, -6.597], [1.698, 0.017, -6.585], [5.072, 3.37, -6.576], [1.693, 3.366, -6.566], [3.385, 3.371, -5.375], [3.389, 6.785, -5.388], [-0.004, 3.373, -5.379], [-0.001, 6.787, -5.391], [3.387, 5.081, -4.194], [3.385, 1.692, -4.179], [-0.001, 5.082, -4.196], [0.0, 1.694, -4.181], [5.077, 1.692, -2.992], [5.077, 5.077, -2.992], [1.692, 1.692, -2.992], [1.692, 5.077, -2.992], [5.077, 3.384, -1.795], [5.077, 6.769, -1.795], [1.692, 3.384, -1.795], [1.692, 6.769, -1.795], [0.0, 6.769, -0.598], [0.0, 3.384, -0.598], [3.384, 6.769, -0.598], [3.384, 3.384, -0.598], [0.0, 1.692, 0.598], [0.0, 5.077, 0.598], [3.384, 1.692, 0.598], [3.384, 5.077, 0.598], [1.692, 5.077, 1.795], [1.692, 1.692, 1.795], [5.077, 5.077, 1.795], [5.077, 1.692, 1.795], [1.692, 6.769, 2.992], [1.692, 3.384, 2.992], [5.077, 6.769, 2.992], [5.077, 3.384, 2.992], [3.385, 3.382, 4.181], [3.385, 6.768, 4.18], [-0.002, 3.383, 4.195], [-0.002, 6.768, 4.193], [3.386, 5.076, 5.37], [3.385, 1.69, 5.372], [-0.002, 5.078, 5.395], [-0.003, 1.689, 5.397], [1.708, 5.074, 6.572], [1.706, 1.686, 6.576], [5.058, 1.689, 6.586], [5.06, 5.078, 6.584], [1.715, 3.382, 7.763], [5.059, 3.386, 7.78], [1.71, 6.762, 7.772], [5.045, 6.767, 7.792], [6.773, 6.762, 8.914], [0.015, 3.383, 8.921], [3.376, 3.383, 9.007], [3.36, 6.764, 9.051], [0.016, 1.68, 10.077], [6.773, 5.081, 10.092], [3.355, 5.043, 10.267], [3.368, 1.721, 10.256], [5.164, 1.706, 11.313], [5.141, 5.03, 11.331], [1.605, 1.707, 11.404], [1.589, 5.074, 11.423], [5.214, 6.75, 12.449], [1.596, 0.026, 12.594], [5.4, 3.345, 12.551], [1.158, 3.395, 12.624], [3.579, 6.825, 14.189], [4.393, 2.188, 15.148], [0.43, 3.448, 15.25], [3.01, 4.768, 15.343], [5.653, 6.17, 15.386], [1.583, 0.738, 15.388], [0.896, 5.456, 16.798], [6.413, 1.474, 16.729], [5.066, 4.068, 16.785], [2.372, 2.804, 16.847], [3.66, 0.077, 17.026], [3.018, 4.795, 18.394], [4.383, 2.107, 18.397], [5.718, 6.152, 18.396], [1.617, 0.745, 18.399], [0.316, 3.443, 18.395], [0.971, 5.478, 19.932], [5.047, 4.111, 19.945], [2.339, 2.776, 19.953], [6.407, 1.425, 19.925], [3.695, 6.834, 19.972], [3.014, 4.802, 21.459], [0.311, 3.447, 21.47], [4.37, 2.088, 21.464], [1.663, 0.739, 21.464], [5.723, 6.154, 21.465], [0.983, 5.479, 22.949], [5.037, 4.11, 22.986], [2.343, 2.767, 23.008], [6.406, 1.427, 22.996], [3.703, 6.828, 22.977]]}, "structure_relaxed_in_r2scan": {"lattice_angstrom": [[6.769, 0.0, 0.0], [0.0, 6.769, 0.0], [2.571, -2.68, 41.694]], "species": ["Ga", "Ga", "Ga", "Ga", "Ga", "Ir", "Ir", "Ir", "Ir", "Ir", "Ga", "Ga", "Ga", "Ga", "Ga", "Ir", "As", "As", "As", "As", "B", "B", "B", "B", "As", "As", "As", "As", "B", "B", "B", "B", "As", "As", "As", "As", "B", "B", "B", "B", "As", "As", "As", "As", "B", "B", "B", "B", "As", "As", "As", "As", "B", "B", "B", "B", "As", "As", "As", "As", "B", "B", "B", "B", "As", "As", "As", "As", "B", "B", "B", "B", "As", "As", "As", "As", "B", "B", "B", "B", "As", "As", "As", "As", "B", "B", "B", "B", "As", "As", "As", "As", "B", "B", "B", "B", "As", "As", "As", "As", "Ir", "Ga", "Ga", "Ga", "Ga", "Ga", "Ir", "Ir", "Ir", "Ir", "Ir", "Ga", "Ga", "Ga", "Ga", "Ga", "Ir", "Ir", "Ir", "Ir", "Ir", "Ga", "Ga", "Ga", "Ga", "Ga", "Ir", "Ir", "Ir", "Ir", "Ir"], "cartesian_positions_angstrom": [[1.781, 4.762, -17.167], [5.853, 3.457, -17.179], [0.444, 0.696, -17.156], [4.483, 6.123, -17.177], [3.127, 2.064, -17.177], [5.161, 1.414, -15.85], [1.143, 2.717, -15.685], [3.795, 4.159, -15.625], [2.408, 6.78, -15.617], [6.555, 5.442, -15.564], [5.868, 3.485, -14.195], [3.052, 2.067, -14.071], [4.511, 6.173, -14.187], [1.79, 4.662, -14.075], [0.604, 0.643, -13.827], [5.172, 1.493, -13.029], [1.71, 3.889, -11.445], [5.112, 3.489, -11.42], [1.653, 6.439, -11.355], [5.055, 6.59, -11.303], [3.397, 3.472, -10.246], [0.016, 3.453, -10.229], [3.355, 6.707, -10.163], [-0.003, 6.676, -10.142], [3.361, 1.716, -9.071], [0.023, 1.7, -9.064], [3.392, 5.068, -8.922], [6.762, 5.051, -8.908], [5.075, 1.712, -7.858], [1.693, 1.693, -7.822], [1.694, 5.056, -7.745], [5.074, 5.066, -7.734], [5.079, 0.024, -6.605], [1.697, 0.008, -6.597], [5.072, 3.365, -6.584], [1.692, 3.362, -6.58], [3.384, 3.366, -5.384], [3.388, 6.781, -5.396], [-0.003, 3.369, -5.388], [0.001, 6.783, -5.398], [3.386, 5.076, -4.2], [3.384, 1.688, -4.183], [-0.001, 5.077, -4.201], [0.001, 1.69, -4.185], [5.077, 1.692, -2.992], [5.077, 5.077, -2.992], [1.692, 1.692, -2.992], [1.692, 5.077, -2.992], [5.077, 3.384, -1.795], [5.077, 6.769, -1.795], [1.692, 3.384, -1.795], [1.692, 6.769, -1.795], [0.0, 6.769, -0.598], [0.0, 3.384, -0.598], [3.384, 6.769, -0.598], [3.384, 3.384, -0.598], [0.0, 1.692, 0.598], [0.0, 5.077, 0.598], [3.384, 1.692, 0.598], [3.384, 5.077, 0.598], [1.692, 5.077, 1.795], [1.692, 1.692, 1.795], [5.077, 5.077, 1.795], [5.077, 1.692, 1.795], [1.692, 6.769, 2.992], [1.692, 3.384, 2.992], [5.077, 6.769, 2.992], [5.077, 3.384, 2.992], [3.386, 3.384, 4.184], [3.386, 6.769, 4.185], [-0.001, 3.384, 4.198], [-0.0, 6.769, 4.196], [3.389, 5.076, 5.379], [3.388, 1.692, 5.38], [0.0, 5.078, 5.402], [-0.001, 1.69, 5.403], [1.712, 5.075, 6.581], [1.71, 1.689, 6.585], [5.062, 1.693, 6.597], [5.064, 5.079, 6.595], [1.716, 3.383, 7.777], [5.066, 3.388, 7.796], [1.713, 6.763, 7.781], [5.052, 6.77, 7.804], [6.78, 6.765, 8.93], [0.021, 3.385, 8.941], [3.382, 3.385, 9.022], [3.365, 6.766, 9.056], [0.025, 1.684, 10.105], [6.778, 5.082, 10.118], [3.361, 5.053, 10.27], [3.376, 1.714, 10.263], [5.17, 1.688, 11.339], [5.14, 5.045, 11.359], [1.624, 1.706, 11.426], [1.604, 5.088, 11.443], [5.256, 6.746, 12.498], [1.581, 0.033, 12.618], [5.408, 3.344, 12.553], [1.192, 3.4, 12.642], [3.587, 6.848, 14.228], [4.423, 2.281, 15.024], [0.4, 3.46, 15.275], [3.002, 4.724, 15.256], [5.664, 6.176, 15.392], [1.581, 0.756, 15.39], [0.907, 5.461, 16.823], [6.403, 1.457, 16.776], [5.049, 4.073, 16.828], [2.35, 2.814, 16.874], [3.654, 0.061, 17.048], [3.002, 4.788, 18.372], [4.368, 2.107, 18.358], [5.711, 6.149, 18.376], [1.612, 0.75, 18.376], [0.307, 3.444, 18.367], [0.96, 5.477, 19.905], [5.026, 4.111, 19.932], [2.337, 2.766, 19.959], [6.394, 1.426, 19.906], [3.687, 6.826, 19.978], [3.0, 4.794, 21.447], [0.296, 3.446, 21.443], [4.361, 2.089, 21.455], [1.648, 0.741, 21.446], [5.71, 6.154, 21.442], [0.962, 5.475, 22.906], [5.023, 4.114, 22.966], [2.328, 2.77, 23.004], [6.395, 1.427, 22.963], [3.685, 6.818, 22.96]]}}], "notes_on_the_results": {"notes": ["in cell 1 the two interfaces together are rich in the semiconductor's anions, as the search could choose among a face's endings and add atoms; a real contact with fewer to draw on could have another barrier", "the search could add or remove atoms at the chemical potentials given, as if from a reservoir, and the interface energy includes what that gained; had the two crystals been their only source, with pure elements left over, the same cells would give 1.26 J/m², or less if those elements reacted in turn"]}, "run_times": ["structure search with the learned potential PET-MAD (131 atoms): 639 s on 16 vCPUs (AMD EPYC).", "r²SCAN relaxation in our DFT code (131 atoms): 144 s on 16 vCPUs (Intel Xeon).", "r²SCAN single point in our DFT code (131 atoms): 473 s on 16 vCPUs (AMD EPYC)."]}